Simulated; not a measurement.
{"formula": "Mg3HfZr3", "space_group": "P6_3/m", "property": "electric field gradients and quadrupole couplings", "method": {"name": "r²SCAN", "program": "dft", "known_error": "In our tests on 74 crystals, 83 quadrupole couplings of various elements lay typically 10% from the measured ones, and within 25% four times in five, though small ones can be far off."}, "notes": ["The gradients are for atoms at rest. Vzz is the tensor's principal value of largest size. A coupling is the size of eQVzz/h, for the isotope's tabulated quadrupole moment Q (Stone, IAEA, INDC(NDS)-0833, 2021).", "Spin–orbit coupling is left out, which can move the gradients at and beside Hf. In our tests it moved some heavy elements' by next to nothing, and Bi's in Bi₂Se₃ by over half."], "caution": "Some of these results are doubtful; see the notes after them.", "values": {"sites": {"Mg": {"Vzz_1e21_V_per_m2": -0.57, "asymmetry": 0.76, "Vzz_axis": "at right angles to c (towards a neighbouring Zr)", "isotope": "25Mg", "quadrupole_coupling_size_MHz": 2.72, "highest_NQR_line_MHz": 0.749}, "Hf": {"Vzz_1e21_V_per_m2": 6.54, "asymmetry": 0.0, "isotope": "177Hf", "quadrupole_coupling_size_MHz": 533, "highest_NQR_line_MHz": 114}, "Zr": {"Vzz_1e21_V_per_m2": -5.06, "asymmetry": 0.63, "isotope": "91Zr", "quadrupole_coupling_size_MHz": 21.5, "highest_NQR_line_MHz": 6.06}}}, "structure": {"cell": {"a": 8.53, "c": 4.991}, "sites": [["Mg", "6h", 0.0487, 0.2375, 0.25], ["Hf", "2c", "1/3", "2/3", 0.25], ["Zr", "6h", 0.4741, 0.3743, 0.25]], "relaxed_in": "r²SCAN", "starting_structure": "a calculated one from the Alexandria database"}, "ground_state": {"method": "r²SCAN", "program": "dft", "energy_above_hull_meV_per_atom": 54, "magnetic_order": "none"}, "notes_on_the_results": {"notes": ["At Hf and Zr, a coarser mesh of k-points may change the gradient by up to a quarter, or by 0.04 × 10²¹ V/m² where it is small."]}, "run_times": {"this_property": ["r²SCAN single point with electric field gradients, 2 runs (14 atoms): 9 s (832 k-points) and 18 s (360 k-points) on 16 vCPUs."]}}